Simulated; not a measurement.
{"formula": "CaPd2Zn2", "space_group": "I4/mmm", "property": "electric field gradients and quadrupole couplings", "method": {"name": "r²SCAN", "program": "our DFT code", "known_error": "In our tests on 74 crystals, 83 quadrupole couplings of various elements lay typically 10% from the measured ones, and within 25% four times in five, though small ones can be far off."}, "notes": ["The gradients are for atoms at rest. Vzz is the tensor's principal value of largest size. A coupling is the size of eQVzz/h, for the isotope's tabulated quadrupole moment Q (Stone, IAEA, INDC(NDS)-0833, 2021). A site's number counts its element's sites in the structure's order."], "caution": "Some of these results are doubtful; see the notes after them.", "structure": {"cell": {"a": 4.146, "c": 21.527}, "sites": [["Ca", "4e", 0, 0, 0.13], ["Pd", "4d", 0, 0.5, 0.25], ["Pd", "4e", 0, 0, 0.4322], ["Zn", "4c", 0, 0.5, 0], ["Zn", "4e", 0, 0, 0.3167]], "relaxed_in": "r²SCAN", "starting_structure": "a calculated one from the Alexandria database"}, "values": {"sites": {"Ca": {"Vzz_1e21_V_per_m2": 0.95, "asymmetry": 0.0, "isotope": "43Ca", "quadrupole_coupling_size_MHz": 0.935, "highest_NQR_line_MHz": 0.2}, "Pd1": {"Vzz_1e21_V_per_m2": 9.06, "asymmetry": 0.0, "isotope": "105Pd", "quadrupole_coupling_size_MHz": 145, "highest_NQR_line_MHz": 43.4}, "Pd2": {"Vzz_1e21_V_per_m2": -9.65, "asymmetry": 0.0, "isotope": "105Pd", "quadrupole_coupling_size_MHz": 154, "highest_NQR_line_MHz": 46.2}, "Zn1": {"Vzz_1e21_V_per_m2": 8.01, "asymmetry": 0.77, "Vzz_axis": "at right angles to c", "isotope": "67Zn", "quadrupole_coupling_size_MHz": 23.6, "highest_NQR_line_MHz": 6.5}, "Zn2": {"Vzz_1e21_V_per_m2": -5.88, "asymmetry": 0.0, "Vzz_axis": "along c (towards a neighbouring Pd)", "isotope": "67Zn", "quadrupole_coupling_size_MHz": 17.3, "highest_NQR_line_MHz": 5.2}}}, "ground_state": {"method": "r²SCAN", "program": "our DFT code", "energy_above_hull_meV_per_atom": 34, "magnetic_order": "none"}, "notes_on_the_results": {"notes": ["The gradient at Pd1 and Pd2 is what is left of large parts that cancel. In our repeats of gradients over 0.3 × 10²¹ V/m² that passed our other checks, our DFT code's and VASP's sizes differed by over a quarter at 3 of 36 sites of Pd and 12 of 55 of Pt.", "At Ca, Pd1 and Pd2, a coarser mesh of k-points may change the gradient by up to a quarter, or by 0.04 × 10²¹ V/m² where it is small."]}, "run_times": {"this_property": ["Our DFT code, r²SCAN single point with electric field gradients, 2 runs (10 atoms): 14 s (1,125 k-points) and 24 s (2,304 k-points) on 16 vCPUs (AMD EPYC)."]}}